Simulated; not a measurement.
{"formula": "TiVMoMn", "space_group": "P4mm", "property": "orbital make-up of the electronic states", "method": {"name": "r²SCAN, with Löwdin's projections of the states", "program": "our DFT code", "known_error": "In our tests on 61 crystals, our DFT code and VASP agreed within 0.05 eV on a centre and 1 point on a share nine times in ten, but another choice of orbitals often changes a share by 10 to 60% of itself, and typically moves a centre by 0.1 eV, or by 0.3 for an early metal's d and 0.7 for a metal's p."}, "notes": ["Our DFT code projects the states on free atoms' orbitals, made orthogonal by Löwdin's method, and our own script averages over energy, so counts and shares are approximate.", "A shell's centre is the mean energy of the middle 80% of its filled states, over all its element's atoms, and its marks are the means around their 10% and 90% points. Its count includes its share of the bonds, so a formally empty shell has one too.", "Energies are from the Fermi level, and states are counted down to −12 eV, or −17 for Ti 3d, V 3d and Mo 4d. A shell may have gaps between its marks, so its centre is a mean and needn't be a level. Weight in a distant band can pull a mark far out, and the centre too.", "Densities of states are of both spins, and are converged to about 5%, except beside narrow peaks and in dips. Those at the Fermi level are averaged over about 0.1 eV, so beside a steep edge they take in its tail.", "The rest of the states lies in shells that aren't named, such as most elements' outer s, or in no orbital, as between the atoms. Most metals' empty p shells aren't projected on, so their neighbours' counts and shares take in part of that weight.", "The remaining notes are on the crystal's structure and ground state.", "r²SCAN can give a metal moments that are too large, or that the real one lacks, and can choose the wrong order."], "structure": {"cell": {"a": 3.085, "c": 6.191}, "sites": [["Ti", "1a", 0, 0, 0], ["V", "1a", 0, 0, 0.5076], ["Mo", "1b", 0.5, 0.5, 0.7437], ["Mn", "1b", 0.5, 0.5, 0.2652]], "relaxed_in": "r²SCAN", "starting_structure": "a calculated one from the Alexandria database"}, "values": {"filled_shells": {"Ti 3d": {"electrons_per_atom": 2.9, "centre_eV": -1.51, "lower_mark_eV": -3.4, "upper_mark_eV": -0.2}, "V 3d": {"electrons_per_atom": 3.9, "centre_eV": -1.7, "lower_mark_eV": -3.4, "upper_mark_eV": -0.4}, "Mo 4d": {"electrons_per_atom": 5.5, "centre_eV": -2.02, "lower_mark_eV": -3.6, "upper_mark_eV": -0.6}, "Mn 3d": {"electrons_per_atom": 5.7, "centre_eV": -2.35, "lower_mark_eV": -3.5, "upper_mark_eV": -0.7}}, "states_at_the_fermi_level_per_eV_per_atom": 1.16, "mean_states_per_eV_per_atom_in_ranges_from_the_fermi_level": {"−1.5 to 0 eV": 1.33, "−0.3 to 0 eV": 1.23, "0 to 0.3 eV": 0.75, "0 to 1.5 eV": 0.75}, "shares_at_the_fermi_level_percent": {"Ti 3d": 28, "Mn 3d": 20, "V 3d": 19, "Mo 4d": 17, "the rest": 15}, "states_at_the_fermi_level_per_eV_per_atom_of_its_element": {"Ti 3d": 1.32, "V 3d": 0.9, "Mo 4d": 0.78, "Mn 3d": 0.95}}, "ground_state": {"method": "r²SCAN", "program": "our DFT code", "energy_above_hull_meV_per_atom": 74, "magnetic_order": "antiferromagnetic"}, "notes_on_the_results": {"notes": ["Within 1.5 eV of the Fermi level the density of states, per eV and atom and averaged over about 0.1 eV, is highest (1.88) at −1.40 eV. Within 1.5 eV of the Fermi level it is lowest (0.46) at +0.45 eV."]}, "run_times": {"this_property": ["Our DFT code, r²SCAN single point with density of states (8 atoms, 432 k-points, 2,646-point k-mesh for the density of states, spin-polarised): 25 s on 16 vCPUs (AMD EPYC)."]}}